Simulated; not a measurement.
{"formula": "HfO2", "space_group": "Pca2_1", "property": "point defect", "of": {"defect": "Cr on Hf's site"}, "method": {"name": "r²SCAN supercell at one k-point, searched from several starting structures in PBEsol, relaxed in VASP, given its energies by single points in our DFT code, corrected for its size, and set against HSE06's band edges", "program": "VASP 6.6.1 for the supercells' structures, with our DFT code for their energies, our DFT code for the band edges and the permittivity, and pydefect 0.10.1 for the correction", "known_error": "Twenty-nine levels of Ti to Cu, nearly all in tetrahedral semiconductors, were 0.2 eV from measured ones on average, but both in gaps of over 3.5 eV were 0.8 too high; formation energies were 0.5 eV off for Schottky and Frenkel pairs, nearly all in halides, and a like calculation of neutral oxygen vacancies was 0.8 eV off. All those tests but the oxygen vacancies' had VASP's energies for the supercells, and not our DFT code's. The cells weren't relaxed again in our DFT code, which would usually change the energies only slightly. A capture's relaxation and emission peak are more sensitive to that."}, "notes": ["Charges from +2 to −4 were calculated, in a supercell of 96 atoms whose images lie 10.5 Å apart. There, at one mean-value k-point, away from Γ, VASP relaxed 85 defect structures with PBEsol, and then, with r²SCAN, the best at each charge that the defect held. A relaxation stops, often at its first step in the second functional, once it is predicted to gain under 4 meV more in the first or 8 meV in the second, and that gain is counted. One that runs out of steps may have up to 50 meV left. The size correction (after Kumagai and Oba) uses a static permittivity of 19 to 24 by axis.", "The remaining notes are on the crystal's structure and ground state.", "The gap in r²SCAN is typically 20 to 30% too narrow, by our tests."], "caution": "Some of these results are doubtful; see the notes after them.", "values": {"host_band_gap_eV": 6.08, "stable_charges": [2, 1, 0, -1, -2, -4], "transition_levels": [{"charges": "+2/+1", "above_valence_band_eV": 0.94, "below_conduction_band_eV": 5.14}, {"charges": "+1/0", "above_valence_band_eV": 1.44, "below_conduction_band_eV": 4.65}, {"charges": "0/-1", "above_valence_band_eV": 2.0, "below_conduction_band_eV": 4.08}, {"charges": "-1/-2", "above_valence_band_eV": 4.48, "below_conduction_band_eV": 1.6}, {"charges": "-2/-4", "above_valence_band_eV": 5.83, "below_conduction_band_eV": 0.26}], "formation_energy_with_fermi_level_at_valence_band_top_eV": {"+2": -0.95, "+1": -0.01, "0": 1.43, "-1": 3.43, "-2": 7.91, "-3": 13.9, "-4": 19.57}, "formation_energy_with_fermi_level_in_mid_gap_eV": 0.39, "growth_for_these_energies": {"favours_the_defect": "most", "chemical_potentials_from_elements_at_0_K_eV": {"Cr": -4.44, "Hf": -9.14}, "in_equilibrium_with": ["O₂ gas at 1000 K and 1 bar", "solid Cr₂O₃ from the Materials Project"]}, "unpaired_electrons": {"+2": 0, "+1": 1, "0": 2, "-1": 3, "-2": 4, "-4": 4}, "capture_of_a_carrier": {"charge_before": 0, "captures": "electron", "zero_phonon_line_eV": 4.08, "relaxation_energy_eV": 1.19, "mean_phonon_energy_meV": 70, "huang_rhys_factor": 16.9, "classical_barrier_to_nonradiative_capture_eV": 1.76, "emission_peak_if_radiative_eV": 2.9, "emission_width_at_300_K_eV": 0.73}}, "structure": {"cell": {"a": 5.247, "b": 5.031, "c": 5.06}, "sites": [["Hf", "4a", 0.0325, 0.233, 0], ["O", "4a", 0.133, 0.43, 0.3602], ["O", "4a", 0.2321, 0.9611, 0.7499]], "relaxed_in": "r²SCAN", "starting_structure": "a calculated one from the Materials Project"}, "ground_state": {"method": "r²SCAN", "program": "our DFT code", "energy_above_hull_meV_per_atom": 20, "magnetic_order": "none"}, "notes_on_the_results": {"notes": ["Aligned by the mean electrostatic potential, HSE06's valence-band top lies 0.71 eV below r²SCAN's, and its conduction-band bottom 0.47 eV above r²SCAN's, whose gap is 4.90 eV with the supercell's settings. These values leave out spin–orbit coupling, which narrows the ground state's gap by 0.05 eV. Unless it is said below, a deep level stays put while those edges move, so its depth changes by that edge's shift.", "The formation energies and levels are from single points in our DFT code with r²SCAN, at the same k-point, on the structures that VASP relaxed: the perfect cell's and the defect's at charges of +2, +1, 0, −1, −2, −3 and −4. The elements' energies are our DFT code's too, as the chemical potentials are. The structures, the spins, the orbitals that decide which states count and the relaxation that follows a capture are VASP's. So are r²SCAN's own gap and band edges above, and the energy by which the perfect crystal traps a carrier, which therefore compares only roughly with the energies here.", "With r²SCAN, VASP also ran the states that are stable or nearly so in a larger supercell, of 192 atoms whose images lie 14.3 Å apart, but not every run there finished and came to rest. So they all keep the first cell's energies.", "The level (−2/−4) takes more than one electron at once (negative U), and there the charge −3 lies 0.16 eV higher.", "At a charge of +2, it has 6 O at 1.64 to 2.18 Å, where Hf had 7 O at 2.03 to 2.24 Å (of which 1 O is now 2.94 Å away). At a charge of +1, with one unpaired electron and 79% of the atoms' spin on one Cr, it has 6 O at 1.65 to 2.11 Å, where Hf had 7 O at 2.03 to 2.24 Å (of which 1 O is now 2.90 Å away), and lies 0.3 Å off the site. At a charge of 0, with two unpaired electrons and 91% of the atoms' spin on one Cr, it has 6 O at 1.82 to 2.15 Å, where Hf had 7 O at 2.03 to 2.24 Å (of which 1 O is now 2.79 Å away). At a charge of −1, with three unpaired electrons and 97% of the atoms' spin on one Cr, it has 6 O at 1.95 to 2.21 Å, where Hf had 7 O at 2.03 to 2.24 Å (of which 1 O is now 2.82 Å away), and lies 0.3 Å off the site. At a charge of −2, with four unpaired electrons and 95% of the atoms' spin on one Cr, it has 5 O at 2.02 to 2.26 Å, where Hf had 7 O at 2.03 to 2.24 Å (of which 2 O are now 2.51 to 2.66 Å away).", "At a charge of 0 the defect can capture an electron from the conduction-band bottom, which frees 4.08 eV. The atoms then move, by 2.4 amu^½ Å in mass-weighted distance, and give 1.19 eV to phonons, so the emission peaks at 2.90 eV. Of that relaxation, 0.33 eV is the correction for the cell's size, mostly for the ions' polarisation beyond it. The motion and its forces are only those within the cell. By the forces that set off that motion, the phonons' mean energy is 70 meV, and so the Huang–Rhys factor is 17. That makes the band 0.68 eV wide at half its height in the cold, and 0.73 eV at 300 K. The two states' parabolas cross 1.8 eV up, which is the classical barrier to capture without light. Any error in HSE06's gap passes into these energies. Stiff modes rule the phonons' mean energy, so the Huang–Rhys factor is a lower bound. This isn't the light of a transition within Cr's own d or f shells, which wasn't calculated. The electron is taken from its band's edge, though by this method it first traps itself in this crystal, by 0.36 eV, which would lower the zero-phonon line by as much. In our tests in GaN, this method's emission peaks were 0.15 to 0.9 eV too low.", "At a charge of 0 and −2 at least one starting structure didn't settle, or rearranged the whole cell, and is left out. Where Cr has a partly filled d or f shell, its levels are less sure, since r²SCAN misplaces such a shell. That near the conduction-band bottom, and at so high a charge, (−2/−4) may not lie in the gap at all, given the error of the correction for the cell's size.", "O₂ is taken as no richer than at 1000 K and 1 bar, and all else is at 0 K. With the Fermi level less than 0.47 eV above the valence-band top, or less than 2.66 eV below the conduction-band bottom, its energy is below zero, so it would form until it had pushed the Fermi level back.", "The level (−2/−4) lies inside r²SCAN's own conduction band, and would leave the gap if it moved with that edge to HSE06's. By this method, the last electron at a charge of −4 is bound hardly more deeply, if at all, than one that traps itself in the perfect crystal, which gains 0.36 eV with its self-interaction avoided. So it may belong or pass to the host, and that charge may not be stable. Its structure at a charge of −4 isn't described here, and may differ by bonds that are broken or made. Only the nearest neighbours are listed, so longer bonds may be left out. HSE06 often makes so wide a gap too narrow, by a few tenths of an eV or, in the widest, by over 2 eV, so levels may lie further from one edge or both than is given, and one just inside the true gap may be missed. The edges' error also passes into the formation energies of charged states, and of those with a shallow or localised carrier.", "The remaining notes are on the crystal's structure and ground state.", "The crystal lies 20 meV per atom above another structure of this formula, a measured one (COD 1528988) in space group P2_1/c."]}, "run_times": {"this_property": ["Our DFT code, r²SCAN single point, 9 runs: from 13 s (12 atoms, 96 k-points) to 4.0 min (96 atoms, 1 k-point, spin-polarised, charged cell) on 4 vCPUs, summing to 18 min.", "Our DFT code, HSE06 single point with band energies (12 atoms, 36 k-points, bands at 10 k-points): 60 s on 16 vCPUs (AMD EPYC).", "Our DFT code, r²SCAN single point with band energies (12 atoms, 128 k-points, bands at 4 k-points): 17 s on 4 vCPUs (AMD EPYC).", "Our DFT code, r²SCAN DFPT Γ-point phonons, permittivity and Born charges with their ground state (12 atoms, 96 k-points, further k-points of its own for the field's response): 32 s on 16 vCPUs (AMD EPYC).", "pydefect, finite-size charge corrections, 66 runs: 2 to 3 s each on 4 vCPUs, summing to 2.6 min.", "Its runs, timed or not, include those on the perfect crystal, and any on an element, but not those behind its hull of competing phases."]}}